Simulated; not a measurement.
{"formula": "Li2CuScO4", "space_group": "I-4m2", "property": "magnetic ground state among collinear orders", "method": {"name": "r²SCAN", "program": "dft", "known_error": "On insulators without a U in our tests, it told rightly whether a magnet has a net moment or is an antiferromagnet in 124 of 135, missed measured ordered moments by 0.4 μB on average, and gave an order to 9 of 22 that really have none."}, "notes": ["The moments are spins alone, and a site's is that within a sphere whose radius is about 0.4 of its atom's shortest bond.", "A label such as O1 counts that element's sites, in the structure's order."], "caution": "Some of these results are doubtful; see the notes after them.", "structure": {"cell": {"a": 4.133, "c": 8.578}, "sites": [["Li", "2a", 0, 0, 0], ["Li", "2c", 0, 0.5, 0.25], ["Cu", "2b", 0, 0, 0.5], ["Sc", "2d", 0, 0.5, 0.75], ["O", "4e", 0, 0, 0.2742], ["O", "4f", 0, 0.5, 0.5054]], "relaxed_in": "r²SCAN", "starting_structure": "a calculated one, made by putting other elements into a structure from the Materials Project or the Crystallography Open Database and relaxing it with the learned potential PET-OMat"}, "values": {"magnetic_order": "antiferromagnetic", "kind_of_order_is_decided_in_this_method": true, "net_moment_μB_per_formula_unit": 0.0, "site_moments_μB": {"Cu": [0.71, -0.71], "O1": [0.08, -0.08]}, "list_of_orders": [{"order": "the ground state's order (spins opposed in all of the Cu–Cu pairs at 4.16 Å)", "energy_meV_per_magnetic_atom": -80}, {"order": "spins opposed in half of the Cu–Cu pairs at 4.16 Å (0.5 μB on Cu)", "energy_meV_per_magnetic_atom": -49}, {"order": "no moments", "energy_meV_per_magnetic_atom": 0}]}, "ground_state": {"method": "r²SCAN", "program": "dft", "energy_above_hull_meV_per_atom": 40}, "notes_on_the_results": {"notes": ["By their coarse meshes of k-points, the list's energies can be several meV off.", "Spins are opposed in all of the Cu–Cu pairs at 4.13 Å and in half at 5.19 Å. The spins form alternating (110) layers, 2.9 Å apart. The pairs that O bridges at over 140° are Cu–O–Cu at 4.13 Å (177°), all opposed.", "This is the lowest state found from five collinear starts. The list's distances and energies, per Cu, are from rougher runs with fewer k-points, on the structure relaxed from parallel spins. With the two compared states relaxed and with the full k-points, this state lies 95 meV per Cu below the state without moments. In the list, the states at −49 and 0 are metals.", "Without a U, the gap in r²SCAN of a compound with moments on an open d shell can be several times too narrow."]}}